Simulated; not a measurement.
{"formula": "Y4RuIn3", "space_group": "P4/mmm", "property": "Mössbauer parameters", "of": {"nucleus": "99Ru"}, "method": {"name": "r²SCAN", "program": "dft", "known_error": "In our tests its isomer shifts missed 11 measured ones by 0.06 mm/s on average, of a range of 1.9."}, "notes": ["The parameters are for atoms at rest. Velocities are for the γ ray of 89.4 keV. The coupling is eQVzz, for the excited level's tabulated quadrupole moment Q of +231 mb (Stone, IAEA, INDC(NDS)-0833, 2021).", "The hyperfine field rests on the calculated magnetic order, leaves out its orbital and dipolar parts, which can be as large, and isn't given as a value. In our tests on two oxides, with parallel spins, it was 0.9 and 2.9 times the measured one.", "The isomer shift is against Ru metal, from the density at the nucleus by a straight line that is fitted to the measured shifts of 11 sites. Four of those are complex ions, which we calculated in salts of our own choice. We haven't compared this nucleus's calculated couplings with measured ones.", "Spin–orbit coupling is left out, which can move the gradients at and beside In. In our tests it moved some heavy elements' by next to nothing, and Bi's in Bi₂Se₃ by over half.", "The gradients are those of the magnetic state, whose order, uneven filling of the orbitals or slight distortion can give a site a gradient or an asymmetry that the structure's symmetry forbids."], "caution": "The crystal's structure or ground state is in some doubt; see the notes after the results.", "values": {"sites": {"Ru": {"isomer_shift_mm_per_s": -0.15, "quadrupole_coupling_mm_per_s": 0.29, "Vzz_1e21_V_per_m2": 3.71, "asymmetry": 0, "Vzz_axis": "along c", "contact_hyperfine_field_T": null}}}, "structure": {"cell": {"a": 3.54, "c": 15.78}, "sites": [["Y", "2g", 0, 0, 0.1019], ["Y", "2g", 0, 0, 0.3668], ["Ru", "1c", 0.5, 0.5, 0], ["In", "1d", 0.5, 0.5, 0.5], ["In", "2h", 0.5, 0.5, 0.2361]], "relaxed_in": "r²SCAN", "starting_structure": "a calculated one from the Alexandria database"}, "ground_state": {"method": "r²SCAN", "program": "dft", "energy_above_hull_meV_per_atom": 15, "magnetic_order": "ferromagnetic", "kind_of_order_is_decided_in_this_method": false}, "notes_on_the_results": {"notes": ["At Ru the calculation gives a contact hyperfine field of +0.5 T, counted as positive along the crystal's net spin moment.", "By Löwdin's projections, Ru's d orbitals hold 7.48 electrons, and dxy + dx²−y² − (dxz + dyz)/2 − dz² is −0.03, with z along the axis of Vzz. These counts move charge from anions to cations, so they compare only between sites with like neighbours, and to about 0.03 electron. A positive imbalance makes Vzz more positive, but uneven p orbitals, which aren't counted, often outweigh it.", "The remaining notes are on the crystal's structure and ground state.", "The magnetic order is undecided, since the lowest states are too close to rank with confidence. DFT often gives a metal weak moments that the real one lacks, so this one's may not be real."]}, "run_times": {"this_property": ["r²SCAN single point with electric field gradients, 2 runs (8 atoms, spin-polarised): 31 s (972 k-points) and 41 s (2,048 k-points) on 16 vCPUs (AMD EPYC).", "r²SCAN single point (8 atoms, 484 k-points, spin-polarised): 74 s on 4 vCPUs (AMD EPYC).", "Together these used 24 vCPU-minutes."]}}